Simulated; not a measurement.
{"formula": "Si", "space_group": "Fd-3m", "property": "the optical frequencies, with the atoms that move in each", "method": {"name": "lattice dynamics at Γ, starting from the crystal as relaxed in r²SCAN+D3", "program": "our DFT code", "run_in": "r²SCAN+D3", "as_run": ["Our DFT code calculated the vibrations at Γ by perturbation theory in r²SCAN+D3, for the relaxed crystal."], "in_general": "The harmonic frequencies at the zone centre of the primitive cell are calculated in the ground state's own method and magnetic order, for a metal or an insulator. They leave out the longitudinal shift, anharmonicity and the rest of the zone, so they can't show that a crystal is stable. Against 15 or more crystals' measurements, r²SCAN's and HSE06's highest frequency was typically 2 or 3% off, more if soft. Our DFT code gives the force constants, or VASP the forces on displaced atoms, from which our own scripts take them. The scripts impose the crystal's symmetry and the acoustic sum rule, and find the modes."}, "notes": ["Our DFT code calculated the vibrations at Γ by perturbation theory in r²SCAN+D3, for the relaxed crystal."], "structure": {"origin_choice": 2, "cell": {"a": 5.424}, "sites": [["Si", "8a", 0.125, 0.125, 0.125]], "relaxed_in": "r²SCAN+D3", "starting_structure": "a measured one from the Crystallography Open Database"}, "values": {"lowest_optical_vibration_at_Γ_in_cm⁻¹": 524, "highest_vibration_at_Γ_without_the_longitudinal_shift_in_cm⁻¹": 524}, "notes_on_the_results": {"notes": ["Optical vibrations at Γ in cm⁻¹: 524 (×3).", "The root mean square of all the frequencies at Γ, with the three acoustic ones as zero, is 371 cm⁻¹."]}, "run_times": {"this_calculation": ["Our DFT code, r²SCAN+D3 DFPT Γ-point phonons with their ground state (2 atoms, 7×7×7 k-mesh): 2 s on 4 vCPUs (Intel Xeon)."]}}